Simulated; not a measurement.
{"formula": "SrLa2TiN4", "space_group": "Cmcm", "property": "elastic stiffness", "method": {"name": "r²SCAN, from the stresses under strains of about 1% with the atoms relaxed, at 0 K", "program": "dft", "known_error": "In our tests of r²SCAN on semiconductors and insulators without moments, the bulk modulus was typically 6% from the measured one (167 crystals), and the shear modulus 4%, mostly too high (57)."}, "notes": ["The constants are the independent ones, in Voigt's notation, with x along a and y in the plane of a and b.", "The first three moduli are a polycrystal's, as Hill's means of Reuss's and Voigt's bounds, and they give the sound speeds and the Debye temperature. The hydrostatic bulk modulus is a single crystal's, in the limit of zero pressure. The minimum conductivity is Cahill's estimate of what vibrations alone would carry in the same solid fully disordered, at high temperature, and isn't the crystal's.", "An elastically stable crystal can still have unstable vibrations.", "The remaining notes are on the crystal's structure and ground state.", "The gap in r²SCAN is typically 20 to 30% too narrow, by our tests."], "structure": {"cell": {"a": 3.636, "b": 12.44, "c": 12.525}, "sites": [["Sr", "4c", 0, 0.1075, 0.25], ["La", "8f", 0, 0.3706, 0.0387], ["Ti", "4c", 0, 0.8288, 0.25], ["N", "4a", 0, 0, 0], ["N", "4c", 0, 0.4049, 0.25], ["N", "8f", 0, 0.2612, 0.6305]], "relaxed_in": "r²SCAN", "starting_structure": "a calculated one from the Alexandria database"}, "values": {"bulk_modulus_GPa": 101, "shear_modulus_GPa": 41.2, "young_modulus_GPa": 109, "poisson_ratio": 0.32, "elastically_stable": true, "elastic_constants_GPa": {"C11": 187, "C12": 49.1, "C13": 72.7, "C22": 158, "C23": 66.2, "C33": 202, "C44": 22.5, "C55": 61.1, "C66": 24.5}, "density_g_per_cm3": 5.5, "hydrostatic_bulk_modulus_GPa": 100, "bulk_modulus_bounds_GPa": [100, 103], "shear_modulus_bounds_GPa": [36.9, 45.6], "universal_anisotropy_index": 1.2, "bulk_over_shear_modulus": 2.46, "young_moduli_along_x_y_z_GPa": [156, 133, 158], "linear_compressibilities_along_x_y_z_per_TPa": [3.3, 4.31, 2.35], "longitudinal_sound_speed_km_per_s": 5.33, "transverse_sound_speed_km_per_s": 2.74, "mean_sound_speed_km_per_s": 3.07, "debye_temperature_K": 350, "minimum_lattice_thermal_conductivity_W_per_m_K": 0.89}, "ground_state": {"method": "r²SCAN", "program": "dft", "energy_above_hull_meV_per_atom": 99, "magnetic_order": "none"}, "run_times": {"this_property": ["r²SCAN relaxation in a fixed cell for the elastic constants, 7 runs (16 atoms, 80 k-points): from 12 s (3 steps) to 22 s (6 steps) on 16 vCPUs, summing to 2.1 min."]}}